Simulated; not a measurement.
{"formula": "Mg2SiSe4", "space_group": "Pnma", "property": "point defect", "of": {"defect": "Mg vacancy", "site": ["Mg", "4c", 0.2318, 0.25, 0.4939]}, "method": {"name": "r²SCAN supercell at one k-point, searched from several starting structures in PBEsol, corrected for its size, and set against HSE06's band edges", "program": "VASP 6.6.1, with our DFT code for the band edges and the permittivity, and pydefect 0.10.1 for the correction", "known_error": "This sort of defect wasn't checked systematically, but donors' levels deeper than 0.1 eV were 0.4 eV from measured ones on average, and anion vacancies' 0.6 eV, and localised holes were up to 0.8 eV too deep; formation energies were 0.5 eV off for Schottky and Frenkel pairs, nearly all in halides, and a like calculation of neutral oxygen vacancies was 0.8 eV off."}, "notes": ["The remaining notes are on the crystal's structure and ground state.", "The gap in r²SCAN is typically 20 to 30% too narrow, by our tests."], "caution": "Some of these results are doubtful; see the notes after them.", "values": {"host_band_gap_eV": 3.07, "stable_charges": null, "transition_levels": [{"charges": "+2/0", "above_valence_band_eV": null, "below_conduction_band_eV": null}, {"charges": "0/-1", "above_valence_band_eV": null, "below_conduction_band_eV": null}, {"charges": "-1/-2", "above_valence_band_eV": 1.09, "below_conduction_band_eV": 1.98, "kind": "hole localised at the defect"}], "formation_energy_with_fermi_level_at_valence_band_top_eV": {"+2": 1.44, "0": 1.97, "-1": 2.43, "-2": 3.52}, "formation_energy_with_fermi_level_in_mid_gap_eV": 0.45, "growth_for_these_energies": {"favours_the_defect": "most", "chemical_potentials_from_elements_at_0_K_eV": {"Mg": -3.01}, "in_equilibrium_with": ["elemental Se", "solid SiSe₂ (structure by analogy)"]}, "opposite_growth": {"chemical_potentials_from_elements_at_0_K_eV": {"Mg": -2.09}, "in_equilibrium_with": ["elemental Si", "solid MgSe from the Materials Project"], "adds_to_formation_energy_eV": 0.92}, "unpaired_electrons": {"+2": 0, "0": 0, "-1": 1, "-2": 0}, "capture_of_a_carrier": {"charge_before": -1, "captures": "electron", "zero_phonon_line_eV": 1.98, "relaxation_energy_eV": 0.42, "mean_phonon_energy_meV": 33, "huang_rhys_factor": 12.8, "classical_barrier_to_nonradiative_capture_eV": 1.43, "emission_peak_if_radiative_eV": 1.56, "emission_width_at_300_K_eV": 0.37}}, "structure": {"cell": {"a": 13.405, "b": 7.831, "c": 6.254}, "sites": [["Mg", "4a", 0, 0, 0], ["Mg", "4c", 0.2318, 0.25, 0.4939], ["Si", "4c", 0.4111, 0.25, 0.9045], ["Se", "4c", 0.0677, 0.25, 0.7431], ["Se", "4c", 0.4076, 0.25, 0.2646], ["Se", "8d", 0.1673, 0.5212, 0.2491]], "relaxed_in": "r²SCAN", "starting_structure": "a calculated one from the Materials Project"}, "ground_state": {"method": "r²SCAN", "program": "our DFT code", "energy_above_hull_meV_per_atom": 0, "magnetic_order": "none"}, "notes_on_the_results": {"notes": ["Charges from +4 to −2 were calculated, in a supercell of 56 atoms whose images lie 10.0 Å apart. There, at one mean-value k-point, away from Γ, VASP relaxed 53 defect structures with PBEsol, and then, with r²SCAN, the best at each charge that the defect held. A relaxation stops, often at its first step in the second functional, once it is predicted to gain under 4 meV more in the first or 8 meV in the second, and that gain is counted. One that runs out of steps may have up to 50 meV left. The size correction (after Kumagai and Oba) uses a static permittivity of 9.4 to 10.7 by axis. Of two sites it is on the one that is lowest at a charge of −2, by 0.37 eV in PBEsol. Its other charges were started only there, and on another site its levels may differ.", "Aligned by the mean electrostatic potential, HSE06's valence-band top lies 0.35 eV below r²SCAN's, and its conduction-band bottom 0.11 eV above r²SCAN's, whose gap is 2.61 eV with the supercell's settings. Unless it is said below, a deep level stays put while those edges move, so its depth changes by that edge's shift.", "The level (0/−1) isn't settled, since if the localised hole comes out too deep, it comes out too near the valence band. The crossing (0/−2) doesn't depend on that, and lies 0.77 eV above the valence-band top. At the level (−1/−2) the hole is localised on a single Se (one with 2 Mg and 1 Si neighbours). Its energy is taken from the orbital that it empties, in the distorted cell with that orbital filled, since r²SCAN would spread it out, and moves with the valence-band top from r²SCAN to HSE06.", "At a charge of −2, its 6 nearest Se (at first 2.70 to 2.76 Å away) move about 0.05 Å outwards. At a charge of 0, its 6 nearest Se (at first 2.70 to 2.76 Å away) move by up to 0.2 Å outwards and 0.5 Å inwards, and two Se have formed a bond of 2.40 Å. At a charge of +2, one Se atom nearby moves 2.3 Å, into the empty site, and then has 3 Se at 2.40 to 2.78 Å. At a charge of −1 the defect has the localised hole. 66% of its orbital is on one Se, with 11% on another Se nearby. The first Se's bond to Si, of 2.26 Å, lengthens by 0.07 Å, and its 2 bonds to Mg, of 2.68 Å, lengthen by between 0.07 and 0.20 Å.", "At a charge of −1 the defect can capture an electron from the conduction-band bottom, which frees 1.98 eV. The atoms then move, by 3.2 amu^½ Å in mass-weighted distance, and give 0.42 eV to phonons, so the emission peaks at 1.56 eV. Of that relaxation, 0.11 eV is the correction for the cell's size, mostly for the ions' polarisation beyond it. The motion and its forces are only those within the cell. By the forces that set off that motion, the phonons' mean energy is 33 meV, and so the Huang–Rhys factor is 13. That makes the band 0.28 eV wide at half its height in the cold, and 0.37 eV at 300 K. The two states' parabolas cross 1.4 eV up, which is the classical barrier to capture without light. Any error in HSE06's gap passes into these energies. Stiff modes rule the phonons' mean energy, so the Huang–Rhys factor is a lower bound. In our tests in GaN, this method's emission peaks were 0.15 to 0.9 eV too low.", "At a charge of +4 at least one starting structure didn't settle, or rearranged the whole cell, and is left out. At a charge of 0 or above, the vacancy's holes can bond the anions around it in many ways. So further starting structures brought those anions together, or moved one towards the empty site. The most promising new structures, if any, were also relaxed in r²SCAN, and count where it finds them clearly lower. A still lower one isn't ruled out.", "These further numbers aren't settled. A state at a charge of +1 isn't counted, since this method can't put a further, loosely held hole on the same footing as the trapped first one. If it is counted, then by r²SCAN's own states, at +4, +3, +2, +1, 0, −1 and −2, without the trapped one, (+2/+1) lies 0.14 eV above the valence-band top, and (+1/0) lies 0.39 eV above the valence-band top. With the Fermi level at (+2/0), the uncounted state at a charge of +1 lies 0.12 eV below the two that cross there. At (0/−1) an uncounted state lies about as low as the counted ones. That leaves the list of stable charges and the levels (+2/0) and (0/−1) unsettled.", "With the Fermi level at the valence-band top, Si on Mg's site and a distant vacancy of Si together seem to cost less, so there this vacancy may turn into such a pair. The charge +1 came out stable among r²SCAN's own states, so the level that skips it may be false.", "These numbers aren't settled, and are only for information. The charges that came out stable are +2, 0, −1 and −2. Counted from the valence-band top, the runs put the level (+2/0) at 0.27 eV and the level (0/−1) at 0.46 eV.", "With the Fermi level less than 1.31 eV below the conduction-band bottom its energy is below zero, so it would form until it had pushed the Fermi level back.", "At a charge of +2 it has in effect become Se on Mg's site beside a vacancy of Se. No barrier to that change was calculated, so a plain vacancy may persist, with other levels. Only the nearest neighbours are listed, so longer bonds may be left out. HSE06 often makes so wide a gap too narrow, by a few tenths of an eV or, in the widest, by over 2 eV, so levels may lie further from one edge or both than is given, and one just inside the true gap may be missed. The edges' error also passes into the formation energies of charged states, and of those with a shallow or localised carrier."]}, "run_times": {"this_property": ["Our DFT code, r²SCAN single point (28 atoms, 18 k-points): 23 s on 4 vCPUs (AMD EPYC).", "Our DFT code, HSE06 single point (28 atoms, 18 k-points): 1.9 min on 32 vCPUs (AMD EPYC).", "Our DFT code, r²SCAN single point with band energies (28 atoms, 32 k-points, bands at 4 k-points): 14 s on 16 vCPUs (AMD EPYC).", "Our DFT code, r²SCAN DFPT Γ-point phonons, permittivity and Born charges with their ground state (28 atoms, 24 k-points, further k-points of its own for the field's response): 3.7 min on 16 vCPUs (AMD EPYC).", "pydefect, finite-size charge corrections, 59 runs: 1 to 7 s each on 4 vCPUs, summing to 2.6 min.", "Its runs, timed or not, include those on the perfect crystal, and any on an element, but not those behind its hull of competing phases."]}}